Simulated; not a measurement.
{"formula": "GeS", "space_group": "Pnma", "property": "self-trapping of a carrier as a small polaron", "of": {"carrier": "electron"}, "method": {"name": "r²SCAN+rVV10 supercell at one k-point, searched from several distortions in PBEsol, with the carrier's self-interaction avoided by taking its energy from an orbital of the distorted, neutral cell and its forces from a run with a twentieth of it", "program": "VASP 6.6.1, with our DFT code for the permittivities", "known_error": "In 34 cases in oxides and halides, of which only three were free holes, it agreed with measurement on whether a carrier traps itself."}, "notes": ["A starting distortion around a single atom was calculated for Ge, and for no other element.", "The remaining notes are on the crystal's structure and ground state.", "The gap in r²SCAN+rVV10 is typically 20 to 30% too narrow, by our tests."], "structure": {"cell": {"a": 10.573, "b": 3.605, "c": 4.424}, "sites": [["Ge", "4c", 0.1244, 0.25, 0.1302], ["S", "4c", 0.3476, 0.25, 0.9902]], "relaxed_in": "r²SCAN+rVV10", "starting_structure": "a measured one from the Crystallography Open Database"}, "values": {"trapping_energy_eV": 0.0}, "ground_state": {"method": "r²SCAN+rVV10", "program": "our DFT code", "energy_above_hull_meV_per_atom": 20, "magnetic_order": "none"}, "notes_on_the_results": {"notes": ["The supercell has 48 atoms, and its images lie 9.6 Å apart. In that cell, at one mean-value k-point, away from Γ, VASP relaxed three starting distortions with PBEsol, in which none bound the electron, and then the likeliest of them with r²SCAN+rVV10. In r²SCAN+rVV10, at that k-point, the undistorted cell's lowest empty orbital is 63% on Ge and 37% on S, counting only what lies within spheres about the atoms, which would miss much of it if it is s-like.", "No self-trapped electron was found. From the likeliest starting structure it spread too far to count as localised in both functionals, even when the forces that it exerts on the atoms were artificially increased. So the trapping energy is given as 0. A large polaron, wider than the cell, isn't ruled out."]}, "run_times": {"this_property": ["Our DFT code, r²SCAN single point, 2 runs (8 atoms): 4 s (60 k-points) and 7 s (240 k-points) on 4 vCPUs (AMD EPYC).", "Our DFT code, r²SCAN single point with band energies, 2 runs (8 atoms, 60 k-points): 4 s (bands at 14 k-points) and 10 s (bands at 100 k-points) on 4 vCPUs (AMD EPYC).", "Our DFT code, r²SCAN DFPT Γ-point phonons, permittivity and Born charges with their ground state (8 atoms, 120 k-points, 576-point k-mesh for the density and further k-points of its own for the field's response): 55 s on 16 vCPUs (AMD EPYC)."]}}